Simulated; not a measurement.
{"step": "AlH(N(CH3)3)* → Al(N(CH3)3)* + H*", "face": "RuAl(110)", "about": "Part of a network of reactions for the thermal atomic layer deposition of RuAl on itself. The slab was cut from the crystal at rev-vdW-DF2's lattice (a = 2.993 Å), and is 6.3 Å thick, with its lowest 50% of atoms held and Al and Ru outermost. In rev-vdW-DF2 its surface energy is 42% above that of the lowest face that was tried, (100), at chemical potentials midway between those of the film's equilibria with its two neighbouring solids. In rev-vdW-DF2's tests of this slab with Cl, CO and an adatom, a finer k-mesh than the energies' moved an energy of adsorption by up to 0.007 eV (0.4%), a wider cell (where the site was the same) by 0.01 eV (0.6%), and more held layers by 0.05 eV (2.7%), where the percentages are of those energies' mean size. The clean slab has no moment in rev-vdW-DF2, but r²SCAN+rVV10 has a magnetic state that is 1 meV an atom lower, which isn't used.", "method": "Plane-wave PAW DFT in our DFT code. rev-vdW-DF2 made the structures and vibrations, from starts that learned potentials proposed, and r²SCAN+rVV10, optB88-vdW and RPBE are single points on those structures. optB88-vdW is close kin to rev-vdW-DF2, so their agreement shows little, and RPBE has no dispersion, so it binds large fragments too weakly. A star marks what is adsorbed. Each fragment is alone in its cell on a clean face, where a film that grows is crowded and rough. Energies are electronic, with no zero-point energy unless they say so. The slab is Al32Ru32, with its lowest 32 atoms held, in a cell of 1.01 nm² by 25 Å, with a dipole correction. Its k-mesh is 2×2 shifted for structures and 3×3 for energies, which are extrapolated from a Gaussian smearing of 0.2 eV. Each energy had a search for lower electronic states. rev-vdW-DF2's also tested for a magnet, and the other methods have spin only where it found one. Wavenumbers are with the slab held still, so by the reduced mass the stretch of a bond to one of its atoms is too low, by up to about half where that atom is much the lighter. Reactants and products are each at their lowest found, and apart, from runs that aren't among those timed here. Atoms count as bonded within 1.22 times the sum of their covalent radii plus 0.1 Å, and hollows of different stacking aren't told apart.", "search": "The learned potential PET-MAD began 18 scans and 40 guesses with the bonds half made, and refined the lowest, which it also tried at 24 other places. Another learned potential climbed from 32 copies of the lowest tops. DFT tried 3 of the lowest paths, and a lower one may exist. Moves between sites and conformers are taken to be faster than the step. One calculator jumped between all these structures, which is the likely cause of any warning on its trajectory's energy.", "known_errors": ["Against 15 barriers of small molecules on Ru, Rh, Ir and NiAl, derived from measurements (three are those of functionals that match molecular beams, one of them RPBE), the mean absolute error was 0.41 eV (46% of the mean size) in rev-vdW-DF2, 0.50 (55%) in r²SCAN+rVV10, 0.35 (39%) in optB88-vdW and 0.16 (18%) in RPBE. On average rev-vdW-DF2 put the 7 from the gas 0.56 eV (77%) too low, the 5 splittings on the surface 0.29 eV (31%) too low and the 3 recombinations 0.28 eV (22%) too high. In rev-vdW-DF2, 29 differences between them of over 0.2 eV (0.87 on average) were 58% off, and 86% had the right sign. So rev-vdW-DF2 missed our pass mark (0.2 eV and 25%, with differences under 50% off and 85% right in sign). RPBE met it. Trends between faces are barely tested. No measured case had a halogen, a precursor or a large ligand, or was on Mo or a silicide.", "In all 26 whole reactions that were checked against tabulated enthalpies (of metal halides, carbonyls and RuO₄), all four methods put the way from the gaseous precursor to the film too far uphill, by a mean 1.6 to 1.9 eV a molecule (47% to 57% of the mean size). Their spread doesn't show this error, and how it's shared among the steps is unknown.", "A random 162 steps were searched again on PET-MAD alone, about three times as hard and from another seed. In rev-vdW-DF2 its top was over 0.1 eV lower (about 14% of a typical barrier) in 24, and that much higher in 11. Only 10 of the lower ones were converged saddles that lead to the products, and those were at most 0.5 eV lower.", "As a test of the program alone, VASP made r²SCAN+rVV10 single points on the same structures for 1099 steps of smaller fragments without spin. Its barriers differed from our DFT code's by a mean 0.004 eV (0.6% of their mean size), and by at most 0.03."], "outcome": "The top is a saddle that was converged on DFT's forces, with a negative curvature along its mode. DFT relaxations from its two sides gave the structures before and after it. Those could stop at 0.05 eV/Å, so either may be a shelf and no true minimum.", "top_above_the_reactants_eV": {"rev-vdW-DF2": 0.04, "r²SCAN+rVV10": 0.05, "optB88-vdW": 0.05, "RPBE": 0.04, "range": "0.01 eV, of values near zero (0.01 eV without RPBE)"}, "reaction_energy_eV": {"rev-vdW-DF2": 0.02, "r²SCAN+rVV10": 0.01, "optB88-vdW": 0.04, "RPBE": 0.02, "range": "0.03 eV, of values near zero (0.03 eV without RPBE)", "signs": "too near zero to tell"}, "rates": {"about": "By transition-state theory, at kT/h over the highest in free energy of the top and the two sides, with no tunnelling, diffusion or count of equivalent paths. Where two fragments meet, a constant is per site, and is to be multiplied by both coverages. The adsorbate's atoms vibrate harmonically on a rigid slab, with imaginary modes and those under 50 cm⁻¹ raised to that, which understates the entropy of what is loosely bound.", "°C": [200, 300, 400], "forward": {"rev-vdW-DF2_zero_point_change_to_the_top_eV": -0.04, "rev-vdW-DF2_prefactor_over_the_top_at_300_°C_per_s": "1.3e+13", "log10_rate_constant_per_s": {"rev-vdW-DF2": [12.9, 13.0, 13.1], "r²SCAN+rVV10": [13.0, 13.1, 13.1], "optB88-vdW": [12.7, 12.8, 12.9], "RPBE": [12.9, 13.0, 13.1], "range": [0.3, 0.3, 0.2], "range_without_RPBE": [0.3, 0.3, 0.2]}}, "backward": {"rev-vdW-DF2_zero_point_change_to_the_top_eV": -0.03, "rev-vdW-DF2_prefactor_over_the_top_at_300_°C_per_s": "1.2e+13", "log10_rate_constant_per_s": {"rev-vdW-DF2": [13.0, 13.1, 13.1], "r²SCAN+rVV10": [13.0, 13.1, 13.1], "optB88-vdW": [13.0, 13.1, 13.1], "RPBE": [13.0, 13.1, 13.1], "range": [0.0, 0.0, 0.0], "range_without_RPBE": [0.0, 0.0, 0.0]}}}, "in_rev-vdW-DF2": {"apart": {"AlH(N(CH3)3)*": "Al to 2 Al and 2 Ru; H to 1 Ru", "Al(N(CH3)3)*": "Al to 2 Al and 2 Ru", "H*": "H to 2 Ru"}, "along_the_path": {"before": {"eV_against_the_top_on_the_structures_mesh": -0.04, "parting_Al1–H15_Å": 1.96, "bonded": "Al to 2 Al and 2 Ru; H to 1 Ru"}, "top": {"eV_against_the_top_on_the_structures_mesh": 0.0, "parting_Al1–H15_Å": 2.44, "bonded": "Al to 2 Al and 2 Ru; H to 1 Ru"}, "after": {"eV_against_the_top_on_the_structures_mesh": -0.12, "parting_Al1–H15_Å": 3.11, "bonded": "Al to 2 Al and 2 Ru; H to 2 Ru"}}, "at_the_top": {"bonds_to_the_slab_Å": {"Al1–Ru(s)": [2.36, 2.37], "Al1–Al(s)": [2.77, 2.79], "H15–Ru(s)": [1.66]}, "own_bonds_Å": {"Al1–N6": 2.03, "C2–N6": 1.49, "N6–C7": 1.49, "N6–C11": 1.49}, "bader_charge_e": 1.26, "bader_charges_e": {"Al1": 1.54, "C2": 0.28, "N6": -1.16, "C7": 0.27, "C11": 0.28}, "work_function_eV": {"clean": 4.91, "with_it": 2.78}, "d_band_centre_of_the_bonded_atoms_when_clean_eV": -0.83, "largest_move_of_a_slab_atom_Å": 0.19, "wavenumbers_cm-1": "342i 30 42 48 127 145 171 215 231 248 278 281 294 401 405 410 526 790 975 982 1036 1080 1082 1219 1226 1228 1392 1394 1424 1428 1432 1433 1451 1454 1460 1758 2925 2926 2931 3007 3011 3015 3035 3039 3041", "structure_Å": "Al1 0.00 0.00 1.78; C2 -0.52 -1.22 4.34; H3 -0.31 -1.34 5.42; H4 -1.57 -0.96 4.19; H5 -0.32 -2.16 3.81; N6 0.34 -0.15 3.78; C7 1.78 -0.51 3.95; H8 2.41 0.28 3.51; H9 1.99 -1.45 3.43; H10 2.01 -0.62 5.03; C11 0.06 1.15 4.43; H12 0.69 1.93 3.98; H13 0.25 1.08 5.51; H14 -1.00 1.42 4.26; H15 1.51 1.91 1.56; Al(s) -1.73 1.24 -0.03; Al(s) 1.70 -1.19 -0.05; Ru(s) 0.93 1.36 0.10; Ru(s) -0.93 -1.27 0.02"}}, "run_times": ["a search for a fragment's poses with the learned potential PET-MAD (79 atoms): 608 s on 16 vCPUs (Intel Xeon).", "a search for a step's saddles with the learned potential PET-MAD (79 atoms): 1,048 s on 16 vCPUs (Intel Xeon).", "rev-vdW-DF2 search for a saddle and its ends in our DFT code, with the learned potential PET-MAD choosing the steps, 2 runs (79 atoms): 253 to 1,012 s each on 16 vCPUs (Intel Xeon).", "rev-vdW-DF2 relaxation of a slab in our DFT code (64 atoms): 22 s on 16 vCPUs (AMD EPYC).", "rev-vdW-DF2 single point on a slab in our DFT code, with a search for lower electronic states, 3 runs (64 to 79 atoms): 15 to 615 s each on 16 vCPUs (AMD EPYC, Intel Xeon).", "r²SCAN+rVV10 single point on a slab in our DFT code, with a search for lower electronic states, 2 runs (64 to 79 atoms): 193 to 202 s each on 16 vCPUs (Intel Xeon).", "optB88-vdW single point on a slab in our DFT code, with a search for lower electronic states, 2 runs (64 to 79 atoms): 29 to 63 s each on 16 vCPUs (AMD EPYC, Intel Xeon).", "RPBE single point on a slab in our DFT code, with a search for lower electronic states, 2 runs (64 to 79 atoms): 24 to 47 s each on 16 vCPUs (AMD EPYC, Intel Xeon).", "searches for saddles and their ends with a learned potential, and not DFT (79 atoms): 24 s on one shared H100.", "rev-vdW-DF2 force constants of an adsorbate by finite differences in our DFT code, 3 runs (79 atoms): 314 to 643 s each on 16 vCPUs (AMD EPYC, Intel Xeon)."]}